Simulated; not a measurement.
{"formula": "Cu2UO2(AsO4)2", "space_group": "C2/m", "property": "relaxed structure and formation energy", "method": {"name": "r²SCAN", "program": "dft", "known_error": "On compounds of Pa to Cm in our tests, with or without rVV10, it missed over 50 measured formation enthalpies by 0.07 to 0.08 eV per atom and 147 volumes by 2.2% on average. Its competing phases and elements may have used any of our builds. Put on one zero, their energies agreed within 0.13 meV per atom in nine of ten, but about one magnetic run in fifty ended in another state."}, "notes": ["A learned potential took the relaxation's first steps, and DFT finished it. No distortion of lower symmetry was looked for, except any that an order of spins or orbitals brings, so the crystal may be unstable against one.", "The values with spin–orbit coupling rest on a further run, with no atom moved and the spins started along c. All the others leave it out. With Pa to Cm we haven't tested the coupling's effect on the formation energy against measurement, and it can differ much between functionals and between programs.", "The hull is built from a list of measured and predicted phases of these elements, in the same method. Most of those were relaxed by a learned potential and then loosely by DFT, which in a few left the potential's cell as it was.", "In our tests the cohesive energies of 22 transition metals missed by 0.4 eV per atom on average, and a compound carries its elements' errors in proportion.", "In our tests the cohesive energies of Th to Cm missed by up to 1 eV per atom.", "A label such as O1 counts that element's sites, in the structure's order.", "Our list of phases has no other structure of this formula, so none was compared.", "Uranium has no stable isotope, so this crystal is radioactive.", "Its gap is called direct or indirect in the zone of the magnetic cell, which is twice as large as the crystal's primitive cell and folds its bands.", "With spin–orbit coupling a gap in r²SCAN is usually too narrow, so it needn't be nearer the real one than the gap without.", "r²SCAN can choose the wrong magnetic order, or give one to a crystal that really has none."], "caution": "Some of these results are doubtful; see the notes after them.", "values": {"formation_energy_eV_per_atom": -1.697, "energy_above_hull_meV_per_atom": 0, "cohesive_energy_eV_per_atom": 4.86, "band_gap_eV": 1.56, "gap_is_direct": false, "least_direct_gap_eV": 1.68, "density_g_per_cm3": 5.29, "volume_Å3_per_atom": 14.11, "magnetic_order": "antiferromagnetic", "kind_of_order_is_decided_in_this_method": true, "net_moment_μB_per_formula_unit": 0.0, "formation_energy_with_spin_orbit_eV_per_atom": -1.705, "band_gap_with_spin_orbit_eV": 1.46, "dimensions_of_bonding": 3, "is_polar": false, "nearest_neighbours_Å": {"As–O": 1.66, "U–O": 1.81, "Cu–O": 1.96}, "neighbours": {"Cu": "6 O (2 at 1.96, 2 at 1.97 and 2 at 2.56 Å)", "U": "6 O (2 at 1.81 and 4 at 2.25 Å, the nearest two 180° apart) [UO₆ octahedron, uneven bonds]", "As": "4 O (2 at 1.66, 1 at 1.71 and 1 at 1.72 Å) [AsO₄ tetrahedron]", "O1": "1 U at 1.81 Å and 2 Cu at 2.56 Å", "O2 and O3": "1 As at 1.71 to 1.72 Å and 2 Cu at 1.96 to 1.97 Å", "O4": "1 As at 1.66 Å and 1 U at 2.25 Å"}, "shortest_distances_of_other_pairs_Å": {"Cu–Cu": 2.93, "Cu–U": 3.99}, "lowest_mixture_of_other_formulas": [{"formula": "Cu3(AsO4)2", "space_group": "P-1", "share_of_atoms": 0.578, "formation_energy_eV_per_atom": -1.077, "structure_is_from": "the Materials Project"}, {"formula": "U2O3(AsO4)2", "space_group": "I4/mmm", "share_of_atoms": 0.333, "formation_energy_eV_per_atom": -2.316, "structure_is_from": "our own calculations"}, {"formula": "UO3", "space_group": "I4/mmm", "share_of_atoms": 0.089, "formation_energy_eV_per_atom": -3.24, "structure_is_from": "our own calculations"}], "energy_above_that_mixture_meV_per_atom": -14}, "structure": {"cell": {"a": 14.678, "b": 5.856, "c": 5.237, "beta": 109.89}, "sites": [["Cu", "4e", 0.25, 0.25, 0], ["U", "2c", 0, 0, 0.5], ["As", "4i", 0.3533, 0, 0.5946], ["O", "4i", 0.0984, 0, 0.8222], ["O", "4i", 0.2743, 0, 0.2654], ["O", "4i", 0.2837, 0, 0.7982], ["O", "8j", 0.0789, 0.2663, 0.345]], "relaxed_in": "r²SCAN", "before_relaxation": {"source": "a guess, made by putting other elements into another crystal's structure, and relaxing or resizing it with learned potentials", "space_group": "C2/m", "cell": {"a": 14.687, "b": 5.846, "c": 5.253, "beta": 107.94}, "sites": [["Cu", "4e", 0.25, 0.25, 0], ["U", "2c", 0, 0, 0.5], ["As", "4i", 0.3496, 0, 0.5844], ["O", "4i", 0.0933, 0, 0.8235], ["O", "4i", 0.2739, 0, 0.2602], ["O", "4i", 0.2775, 0, 0.7865], ["O", "8j", 0.0835, 0.2644, 0.3573]]}}, "notes_on_the_results": {"notes": ["Through its 6 O, Cu shares faces with 2 Cu, and corners with 2 U and 4 As. Through its 6 O, U shares corners with 4 Cu and 4 As. Through its 4 O, As shares corners with 4 Cu and 2 U.", "The formation energy is relative to fcc Cu, α-U, black As (not its usual form) and O₂ molecules.", "The relaxed crystal is itself among the listed phases, one built by analogy with a form of Cu₂UP₂O₁₀.", "Its band edges weren't searched for again with spin–orbit coupling, so its gap with that may be too wide.", "Without a U, the gap in r²SCAN of a compound with moments on an open d shell can be several times too narrow."]}, "run_times": {"relaxation_and_ground_state": ["The learned potential PET-OMat, first guess at the structure, which DFT may not use (15 atoms): 13 s on 4 vCPUs (AMD EPYC).", "r²SCAN single point, 9 runs: from 10 s (15 atoms, 32 k-points, light settings) to 37 s (30 atoms, 16 k-points, spin-polarised, light settings) on 4 vCPUs (Intel Xeon), summing to 3.3 min.", "r²SCAN single point, 8 runs (spin-polarised): from 8 s (30 atoms, 24 k-points, light settings) to 43 s (30 atoms, 108 k-points) on 16 vCPUs, summing to 2.1 min.", "r²SCAN relaxation, 2 runs (spin-polarised): 1.8 min (15 atoms, 84 k-points, 11 steps) and 2.2 min (30 atoms, 30 k-points, 8 steps) on 16 vCPUs (Intel Xeon).", "r²SCAN single point with band energies, 4 runs (30 atoms, spin-polarised): from 33 s (108 k-points, bands at 15 k-points) to 2.3 min (108 k-points, bands at 64 k-points) on 16 vCPUs, summing to 4.2 min.", "r²SCAN+SOC single point with band energies (30 atoms, 20 k-points, bands at 11 k-points): 34 s on 16 vCPUs (AMD EPYC).", "Together these used 3.1 vCPU-hours."]}}